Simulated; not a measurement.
{"formula": "Tl4Y3ScS8", "space_group": "R-3m", "property": "Bader charges", "method": {"name": "r²SCAN+rVV10, with Bader's analysis of the density", "program": "our DFT code", "known_error": "In our tests on over 100 crystals, our DFT code's and VASP's mean charges of an element differed by 0.01 e in the median, and by about 0.3 e at most, in perchlorates, where our DFT code's match a calculation with all the electrons."}, "notes": ["A Bader charge is not an oxidation state: in a salt it's usually smaller, and in an alloy it also counts how the atoms share the space.", "Our own script averages the atoms' charges, and gives any maximum of the density on a bond between two like atoms of a non-metal or metalloid to those atoms.", "The values leave out spin–orbit coupling.", "The remaining notes are on the crystal's structure and ground state.", "The gap in r²SCAN+rVV10 is typically 20 to 30% too narrow, by our tests.", "With spin–orbit coupling a gap in r²SCAN+rVV10 is usually too narrow, so it needn't be nearer the real one than the gap without."], "structure": {"cell": {"a": 7.88, "c": 22.352}, "sites": [["Tl", "3a", 0, 0, 0], ["Tl", "9e", 0.5, 0, 0], ["Y", "9d", 0.5, 0, 0.5], ["Sc", "3b", 0, 0, 0.5], ["S", "6c", 0, 0, 0.2339], ["S", "18h", 0.1608, 0.8392, 0.5654]], "relaxed_in": "r²SCAN+rVV10", "starting_structure": "a calculated one from the Alexandria database"}, "values": {"mean_charges_e": {"Tl": 0.62, "Y": 2.01, "Sc": 1.89, "S": -1.3}, "mean_basin_volumes_Å3": {"Tl": 28.9, "Y": 14.3, "Sc": 10.5, "S": 29.0}}, "ground_state": {"method": "r²SCAN+rVV10", "program": "our DFT code", "energy_above_hull_meV_per_atom": 9, "magnetic_order": "none"}, "run_times": {"this_property": ["Our DFT code, r²SCAN+rVV10 single point with Bader charges (16 atoms, 100 k-points): 47 s on 4 vCPUs (Intel Xeon)."]}}